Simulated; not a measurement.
{"formula": "TiPdPt6", "space_group": "P4/mmm", "property": "electric field gradients and quadrupole couplings", "method": {"name": "r²SCAN", "program": "our DFT code", "known_error": "These runs use's own PAW data, which differ from the ground state's."}, "notes": ["The gradients are for atoms at rest. Vzz is the tensor's principal value of largest size. A coupling is the size of eQVzz/h, for the isotope's tabulated quadrupole moment Q (Stone, IAEA, INDC(NDS)-0833, 2021). A site's number counts its element's sites in the structure's order.", "Spin–orbit coupling is left out, which can move the gradients at and beside Pt. In our tests it moved some heavy elements' by next to nothing, and Bi's in Bi₂Se₃ by over half."], "caution": "Some of these results are doubtful; see the notes after them.", "values": {"sites": {"Ti": {"Vzz_1e21_V_per_m2": -0.97, "asymmetry": 0.0, "isotope": "49Ti", "quadrupole_coupling_size_MHz": 5.79, "highest_NQR_line_MHz": 1.24}, "Pd": {"Vzz_1e21_V_per_m2": -3.07, "asymmetry": 0.0, "isotope": "105Pd", "quadrupole_coupling_size_MHz": 49.0, "highest_NQR_line_MHz": 14.7}, "Pt1": {"Vzz_1e21_V_per_m2": 9.78, "asymmetry": 0.3, "Vzz_axis": "at right angles to c (towards a neighbouring Ti)"}, "Pt2": {"Vzz_1e21_V_per_m2": -1.56, "asymmetry": 0.52, "Vzz_axis": "at right angles to c"}}}, "structure": {"cell": {"a": 5.56, "c": 3.905}, "sites": [["Ti", "1a", 0, 0, 0], ["Pd", "1c", 0.5, 0.5, 0], ["Pt", "2f", 0, 0.5, 0], ["Pt", "4k", 0.2457, 0.2457, 0.5]], "relaxed_in": "r²SCAN", "starting_structure": "a calculated one from the Alexandria database"}, "ground_state": {"method": "r²SCAN", "program": "our DFT code", "energy_above_hull_meV_per_atom": 1, "magnetic_order": "none"}, "notes_on_the_results": {"notes": ["At Pt2, a coarser mesh of k-points changes the gradient by 6%.", "By Löwdin's projections in our DFT code, Pt1's d orbitals hold 8.95 electrons, and dxy + dx²−y² − (dxz + dyz)/2 − dz² is 0.00, with z along the axis of Vzz; Pt2's d orbitals hold 8.95 electrons, and dxy + dx²−y² − (dxz + dyz)/2 − dz² is +0.06, with z along the axis of Vzz. These counts move charge from anions to cations, so they compare only between sites with like neighbours, and to about 0.03 electron. A positive imbalance makes Vzz more positive, but uneven p orbitals, which aren't counted, often outweigh it.", "The gradient at Pd, Pt1 and Pt2 is what is left of large parts that cancel. In our repeats of gradients over 0.3 × 10²¹ V/m² that passed our other checks, our DFT code's and VASP's sizes differed by over a quarter at 3 of 36 sites of Pd.", "At Ti and Pd, a coarser mesh of k-points may change the gradient by up to a quarter, or by 0.04 × 10²¹ V/m² where it is small.", "We haven't compared a gradient at Pt1 and Pt2 with measurement, so the known error doesn't cover it."]}, "run_times": {"this_property": ["Our DFT code, r²SCAN single point with electric field gradients (8 atoms, 3,328 k-points): 78 s on 4 vCPUs (Intel Xeon).", "Our DFT code, r²SCAN single point with electric field gradients on a coarser k-mesh as a check (8 atoms, 1,568 k-points): 63 s on 4 vCPUs (Intel Xeon).", "Our DFT code, r²SCAN single point (8 atoms, 784 k-points): 30 s on 4 vCPUs (AMD EPYC).", "Together these used 11 vCPU-minutes."]}}